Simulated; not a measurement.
{"formula": "KIn(TeO3)2", "space_group": "Pnma", "property": "large polarons", "method": {"name": "r²SCAN, by Fröhlich's model and Feynman's solution of it, from the band masses, the Born charges and the vibrations at Γ", "program": "dft", "known_error": "In our tests on six simple semiconductors and halides, the electrons' coupling lay within 20% of the value that follows from measurements in five (listed by Devreese, arXiv:cond-mat/0004497) and was half of it in CuCl (whose measured phonon we took from memory), and holes, edges of d or f bands and compounds of Pb, Bi or Po weren't tested."}, "notes": ["Spin–orbit coupling is left out. Where an edge is made of the levels of In or Te, other than s levels, it can change that carrier's mass severalfold, and the other values change with the mass.", "Masses are in electron masses, at the polar phonons' energy from each band edge, and α is the Fröhlich coupling. The model leaves out short-range forces, which can trap a carrier whatever its α.", "The remaining notes are on the crystal's structure and ground state.", "The gap in r²SCAN is typically 20 to 30% too narrow, by our tests."], "caution": "Some of these results are doubtful; see the notes after them.", "values": {"electron_frohlich_coupling": 4.16, "electron_polaron_binding_meV": 193, "electron_polaron_mass_m_e": 5.1, "hole_frohlich_coupling": 4.85, "hole_polaron_binding_meV": 225, "hole_polaron_mass_m_e": null, "mean_longitudinal_polar_phonon_meV": 44}, "structure": {"cell": {"a": 13.387, "b": 5.852, "c": 8.313}, "sites": [["K", "4c", 0.129, 0.25, 0.0024], ["In", "4c", 0.4064, 0.25, 0.7891], ["Te", "4c", 0.1978, 0.25, 0.5122], ["Te", "4c", 0.4255, 0.25, 0.2137], ["O", "4c", 0.3363, 0.25, 0.5531], ["O", "4c", 0.4878, 0.25, 0.012], ["O", "8d", 0.0051, 0.5078, 0.8064], ["O", "8d", 0.2023, 0.005, 0.3676]], "relaxed_in": "r²SCAN", "starting_structure": "a measured one from the Crystallography Open Database"}, "ground_state": {"method": "r²SCAN", "program": "dft", "energy_above_hull_meV_per_atom": 0, "magnetic_order": "none"}, "notes_on_the_results": {"notes": ["ε∞ is 3.62 and ε₀ is 8.60, and 1/ε∞ − 1/ε₀, as a mean over directions, is 0.159. The longitudinal polar modes that screen most lie between 16 and 99 meV. One mean stands for them only roughly.", "Electrons, at Γ: the conductivity mass is 1.9, and α uses ⟨√m⟩² = 1.9. Summed over the polar modes, α is 4.16, and with a mean phonon of 44 meV the length √(ħ/2mω) is 6.7 Å. The polaron is bound by 193 meV, and its mass is 5.1.", "Holes, at Γ: the conductivity mass is 1.8, and α uses ⟨√m⟩² = 2.5. Summed over the polar modes, α is 4.85, and with a mean phonon of 43 meV the length √(ħ/2mω) is 5.9 Å. The polaron is bound by 225 meV, and its mass is 23. With the band's anisotropy, the coupling is taken to add to the polaron's mass as α = 6.84 would in a round band. By direction and band, the masses run from about 0.69 to 6.4 or more, so one mass stands for them only roughly. The polaron's mass counts as no value, since at so strong a coupling it rises steeply with any error in α, and the carrier may trap itself."]}, "run_times": {"this_property": ["r²SCAN DFPT Γ-point phonons, permittivity and Born charges with their ground state (40 atoms, 18 k-points, further k-points of its own for the field's response): 3.0 min on 16 vCPUs (Intel Xeon).", "r²SCAN single point with band energies (40 atoms, 18 k-points, bands at 56 k-points): 37 s on 16 vCPUs (Intel Xeon).", "Together these used 58 vCPU-minutes."]}}